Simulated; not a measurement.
{"formula": "Ce(IO3)4", "space_group": "P4_2/n", "property": "large polarons", "method": {"name": "r²SCAN+rVV10, by Fröhlich's model and Feynman's solution of it, from the band masses, the Born charges and the vibrations at Γ, with the response to a field in r²SCAN", "program": "dft", "known_error": "In our tests on six simple semiconductors and halides, the electrons' coupling lay within 20% of the value that follows from measurements in five (listed by Devreese, arXiv:cond-mat/0004497) and was half of it in CuCl (whose measured phonon we took from memory), and holes, edges of d or f bands and compounds of Pb, Bi or Po weren't tested."}, "notes": ["Spin–orbit coupling is left out. Where an edge is made of the levels of I, other than s levels, it can change that carrier's mass severalfold, and the other values change with the mass.", "A semilocal functional puts the empty 4f levels of Ce too low, which tends to make the screening too strong. An electron in those levels may really stay on one atom, which the model leaves out.", "Masses are in electron masses, at the polar phonons' energy from each band edge, and α is the Fröhlich coupling. The model leaves out short-range forces, which can trap a carrier whatever its α.", "The remaining notes are on the crystal's structure and ground state.", "The gap in r²SCAN+rVV10 is typically 20 to 30% too narrow, by our tests.", "With spin–orbit coupling a gap in r²SCAN+rVV10 is usually too narrow, so it needn't be nearer the real one than the gap without."], "caution": "Some of these results are doubtful; see the notes after them.", "values": {"electron_frohlich_coupling": null, "electron_polaron_binding_meV": null, "electron_polaron_mass_m_e": null, "hole_frohlich_coupling": 4.05, "hole_polaron_binding_meV": 222, "hole_polaron_mass_m_e": 11, "mean_longitudinal_polar_phonon_meV": 52}, "structure": {"origin_choice": 2, "cell": {"a": 9.792, "c": 5.312}, "sites": [["Ce", "2a", 0.25, 0.25, 0.25], ["I", "8g", 0.0287, 0.7483, 0.2159], ["O", "8g", 0.055, 0.3357, 0.0486], ["O", "8g", 0.0926, 0.3255, 0.557], ["O", "8g", 0.1262, 0.8357, 0.7529]], "relaxed_in": "r²SCAN+rVV10", "starting_structure": "a measured one from the Crystallography Open Database"}, "ground_state": {"method": "r²SCAN+rVV10", "program": "dft", "energy_above_hull_meV_per_atom": 0, "magnetic_order": "none"}, "notes_on_the_results": {"notes": ["Those differ slightly, which adds to the error of any difference between the runs, and can by itself fail a check.", "ε∞ is 4.78 and ε₀ is 13.5, and 1/ε∞ − 1/ε₀, as a mean over directions, is 0.132. The longitudinal polar modes that screen most lie between 28 and 102 meV. One mean stands for them only roughly.", "Electrons, at Γ: by our interpolation, one of their bands is flat, or curves the other way, in some direction, so no mass is given, and the model isn't applied.", "Holes, at Γ: the conductivity mass is 3.3, and α uses ⟨√m⟩² = 3.4. Summed over the polar modes, α is 4.05, and with a mean phonon of 52 meV the length √(ħ/2mω) is 4.7 Å. The polaron is bound by 222 meV, and its mass is 11. With the band's anisotropy, the coupling adds to the polaron's mass, to first order, as α = 5.13 would in a round band. By direction and band, the masses run from about 1.3 to 8.1 or more, so one mass stands for them only roughly. So heavy a carrier, with so short a length, may really be a small polaron, which this model doesn't describe. The band is no ellipsoid, and by a rough estimate its warping could change the polaron's mass by a tenth to a fifth. Another valley at Z, 0.14 eV further from the gap, is left out.", "Each band within 0.12 eV of an edge is calculated out to 0.4 Å⁻¹ from it, and interpolated smoothly between the calculated directions. The conductivity mass is from the carriers' mean squared speed in those bands, by Boltzmann's weights. Their kT is set to two fifths of the phonons' energy, so that a parabolic band's current would be carried at that energy.", "For the coupling and the range of masses, a band is taken as a parabola in each direction, which understates α and the polaron's mass where it flattens further out. Where it doesn't reach the phonons' energy, the parabola is fitted where it comes nearest to that, and is rough. In the coupling, a split-off band counts by its Boltzmann factor at 300 K, or is left out if it's over 0.04 eV away and flat in some direction. A polaron's mass is the conductivity mass times the factor that Feynman's whole solution gives for the ellipsoid that best fits its band.", "The lowest vibration at Γ, at 14 cm⁻¹, is too near zero to tell whether the crystal would distort.", "The remaining notes are on the crystal's structure and ground state.", "The ground state's band edges weren't searched for again with spin–orbit coupling, so its gap with that may be too wide."]}, "run_times": {"this_property": ["r²SCAN+rVV10 finite-difference Γ-point phonons with their ground state (34 atoms, 45 k-points): 34 min on 16 vCPUs (Intel Xeon).", "r²SCAN DFPT permittivity and Born charges with their ground state (34 atoms, 45 k-points, 96-point k-mesh for the field's response in a reduced basis): 4.1 min on 16 vCPUs (AMD EPYC).", "r²SCAN+rVV10 single point with band energies, 7 runs (34 atoms, 24 k-points): from 9 s (bands at 6 k-points) to 31 s (bands at 49 k-points) on 16 vCPUs, summing to 2.1 min.", "r²SCAN+rVV10 single point with band energies (34 atoms, 24 k-points, bands at 169 k-points): 3.5 min on 16 vCPUs (Intel Xeon).", "Together these used 12 vCPU-hours."]}}